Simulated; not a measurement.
{"formula": "MgGe2O5", "space_group": "P-1", "property": "point defect", "of": {"defect": "Sb on Ge's site", "site": ["Ge", "1b", 0, 0, 0.5]}, "method": {"name": "DD-RSH-CAM supercell at one k-point, with the atoms held where r²SCAN left them after a search in PBEsol, and corrected for its size", "program": "VASP 6.6.1, with our DFT code for the band gap and the permittivities, and pydefect 0.10.1 for the correction", "known_error": "Seventeen donors' levels were 0.19 eV from measured ones on average, but the six deeper than 0.1 eV were 0.4 off and the worst 1.7."}, "notes": ["VASP then ran DD-RSH-CAM on four of the defect's structures and on the perfect cell, with the atoms held. Those are the states that were stable in r²SCAN or might become so, and the hybrid hasn't tested any other charge. The valence-band top is the perfect cell's highest level, moved by r²SCAN's step from its k-point to the true top, and the gap of 6.4 eV is DD-RSH-CAM's by our DFT code. DD-RSH-CAM's share of exact exchange falls from 100% at short range to 28% at long range, which is the inverse of the crystal's electronic permittivity, and is half way between at 0.3 Å.", "Only the nearest neighbours are listed, so longer bonds may be left out.", "In our tests on nine oxides of Zn, Cd or main-group metals, DD-RSH-CAM's gap was always wider than the measured one, by 0.7 eV on average. So this gap may be too wide, and levels may lie nearer one edge or both than is given.", "The remaining notes are on the crystal's structure and ground state.", "The gap in r²SCAN is typically 20 to 30% too narrow, by our tests."], "caution": "Some of these results are doubtful; see the notes after them.", "structure": {"cell": {"a": 5.081, "b": 5.491, "c": 6.727, "alpha": 105.87, "beta": 97.64, "gamma": 111.55}, "sites": [["Mg", "2i", 0.3628, 0.7321, 0.2604], ["Ge", "1a", 0, 0, 0], ["Ge", "1b", 0, 0, 0.5], ["Ge", "2i", 0.3083, 0.678, 0.7593], ["O", "2i", 0.0087, 0.356, 0.1507], ["O", "2i", 0.1215, 0.9542, 0.2504], ["O", "2i", 0.2847, 0.8559, 0.5776], ["O", "2i", 0.3122, 0.359, 0.6218], ["O", "2i", 0.408, 0.1965, 0.0045]], "relaxed_in": "r²SCAN", "starting_structure": "a guess, made by putting other elements into another crystal's structure, and relaxing or resizing it with learned potentials"}, "values": {"host_band_gap_eV": 6.41, "stable_charges": [1, -1], "transition_levels": [{"charges": "+1/-1", "above_valence_band_eV": 5.64, "below_conduction_band_eV": 0.77}]}, "ground_state": {"method": "r²SCAN", "program": "our DFT code", "energy_above_hull_meV_per_atom": 33, "magnetic_order": "none"}, "notes_on_the_results": {"notes": ["Charges from +1 to −1 were calculated, in a supercell of 80 atoms whose images lie 9.6 Å apart. There, at one mean-value k-point, away from Γ, VASP relaxed 13 defect structures with PBEsol, and then, with r²SCAN, the best at each charge that the defect held. A relaxation stops, often at its first step in the second functional, once it is predicted to gain under 4 meV more in the first or 8 meV in the second, and that gain is counted. One that runs out of steps may have up to 50 meV left. The size correction (after Kumagai and Oba) uses a static permittivity of 10.5 to 12.9 by axis. Of three sites it is on the one that is lowest at a charge of +1, by 0.01 and 0.51 eV in PBEsol. Its other charges were started only there, and on another site its levels may differ.", "As the Fermi level rises through the gap, the defect's charge goes from +1 to −1. (+1/−1) lies 5.64 eV above the valence-band top and 0.77 eV below the conduction-band bottom. It takes more than one electron at once (negative U), and there the charge 0 lies 0.49 eV higher.", "Counting from the valence-band top, the study from r²SCAN's energies, in HSE06's gap of 4.7 eV, has (+1/0) at 4.02 eV; (0/−1) unsettled at 4.27 eV. That puts (+1/0) 0.64 eV below HSE06's conduction-band bottom. That study's energy at a charge of 0 isn't plain r²SCAN's, whose self-interaction tends to spread a carrier. The trapped electron's energy is taken from its orbital, as calculated in the same structure without that carrier. Not all of that study's levels are settled.", "At a charge of +1, it has 6 O at 1.94 to 2.01 Å, where Ge had 6 O at 1.85 to 1.96 Å. At a charge of −1, it has 6 O at 2.04 to 2.41 Å, where Ge had 6 O at 1.85 to 1.96 Å, and one O atom has moved 0.7 Å away from the defect's site.", "At a charge of −1, DD-RSH-CAM leaves a force of 1.0 eV/Å, net of any in the perfect cell, on an atom, so that state might gain up to some tenths of an eV by relaxing. With self-interaction taken out, the study in r²SCAN traps an electron 0.64 eV from the conduction-band bottom, at a charge of 0. Methods can differ by half an eV or more on such a carrier, even on one structure.", "The remaining notes are on the crystal's structure and ground state.", "Learned potentials relaxed some other structures of this formula and put them higher, and DFT didn't calculate them, so one may still be lower."]}, "run_times": {"this_property": ["Our DFT code, r²SCAN DFPT permittivity and Born charges with their ground state (16 atoms, 60 k-points, further k-points of its own for the field's response): 16 s on 16 vCPUs (AMD EPYC).", "Our DFT code, RPA@r²SCAN dielectric matrix at one q-point with its ground state (16 atoms, 4 k-points, 676 empty bands, 150 eV screening cutoff): 12 s on 16 vCPUs (AMD EPYC).", "Our DFT code, DD-RSH-CAM single point (16 atoms, 48 k-points): 45 s on 16 vCPUs (AMD EPYC).", "Our DFT code, DD-RSH-CAM's screened stand-in single point with band energies (16 atoms, 48 k-points, bands at 1 k-point): 51 s on 16 vCPUs (AMD EPYC).", "Our DFT code, r²SCAN single point (16 atoms, 60 k-points): 7 s on 4 vCPUs (AMD EPYC).", "Our DFT code, HSE06 single point with band energies (16 atoms, 48 k-points, bands at 1 k-point): 63 s on 16 vCPUs (AMD EPYC).", "Our DFT code, r²SCAN single point with band energies (16 atoms, 120 k-points, bands at 4 k-points): 7 s on 16 vCPUs (AMD EPYC).", "Our DFT code, r²SCAN DFPT Γ-point phonons, permittivity and Born charges with their ground state (16 atoms, 60 k-points, further k-points of its own for the field's response): 37 s on 16 vCPUs (AMD EPYC).", "pydefect, finite-size charge corrections, 20 runs: 2 to 3 s each on 4 vCPUs (AMD EPYC), summing to 45 s.", "Its runs, timed or not, include those on the perfect crystal, and the semilocal search for the defect's structures."]}}